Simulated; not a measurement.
{"formula": "SrSbS2F", "space_group": "P-1", "property": "point defect", "of": {"defect": "S vacancy", "site": ["S", "2i", 0.2186, 0.9615, 0.1909]}, "method": {"name": "HSE06 supercell at one k-point, with the atoms held where r²SCAN+rVV10 left them after a search in PBEsol, and corrected for its size", "program": "VASP 6.6.1, with our DFT code for the band gap and the permittivities, and pydefect 0.10.1 for the correction", "known_error": "Seven anion vacancies' levels were 0.5 eV from measured ones on average."}, "notes": ["VASP then ran HSE06 on three of the defect's structures and on the perfect cell, with the atoms held. Those are the states that were stable in r²SCAN or might become so, and the hybrid hasn't tested any other charge. The valence-band top is the perfect cell's highest level, moved by r²SCAN's step from its k-point to the true top, and the gap of 2.1 eV is HSE06's by our DFT code. These values leave out spin–orbit coupling, which hardly changes the ground state's gap.", "The remaining notes are on the crystal's structure and ground state.", "The gap in r²SCAN+rVV10 is typically 20 to 30% too narrow, by our tests."], "caution": "Some of these results are doubtful; see the notes after them.", "structure": {"cell": {"a": 5.785, "b": 5.857, "c": 13.34, "alpha": 85.58, "beta": 86.12, "gamma": 89.84}, "sites": [["Sr", "2i", 0.2318, 0.4792, 0.106], ["Sr", "2i", 0.2682, 0.0162, 0.8939], ["Sb", "2i", 0.2295, 0.9635, 0.3688], ["Sb", "2i", 0.2735, 0.5975, 0.6318], ["S", "2i", 0.1599, 0.3813, 0.3772], ["S", "2i", 0.2186, 0.9615, 0.1909], ["S", "2i", 0.2809, 0.5278, 0.8093], ["S", "2i", 0.335, 0.0203, 0.6291], ["F", "2i", 0.0001, 0.2489, 0.9993], ["F", "2i", 0.5, 0.2516, 0.9992]], "relaxed_in": "r²SCAN+rVV10", "starting_structure": "a calculated one from the Open Quantum Materials Database"}, "values": {"host_band_gap_eV": 2.06, "stable_charges": [2, 1, 0], "further_charges_may_be_stable": true, "transition_levels": [{"charges": "+2/+1", "above_valence_band_eV": 1.45, "below_conduction_band_eV": 0.61}, {"charges": "+1/0", "above_valence_band_eV": 1.46, "below_conduction_band_eV": 0.6}]}, "ground_state": {"method": "r²SCAN+rVV10", "program": "our DFT code", "energy_above_hull_meV_per_atom": 0, "magnetic_order": "none"}, "notes_on_the_results": {"notes": ["Charges from +2 to 0 were calculated, in a supercell of 80 atoms whose images lie 11.7 Å apart. There, at one mean-value k-point, away from Γ, VASP relaxed seven defect structures with PBEsol, and then, with r²SCAN+rVV10, the best at each charge that the defect held. A relaxation stops, often at its first step in the second functional, once it is predicted to gain under 4 meV more in the first or 8 meV in the second, and that gain is counted. One that runs out of steps may have up to 50 meV left. The size correction (after Kumagai and Oba) uses a static permittivity of 10.0 to 14.3 by axis. Of three sites it is on the one that is lowest at a charge of +2, by 0.25 and 0.84 eV in PBEsol. Its other charges were started only there, and on another site its levels may differ. Of the four sites that S has, only three were calculated.", "As the Fermi level rises through the gap, the defect's charge goes from +2 to +1, then 0. (+2/+1) lies 1.45 eV above the valence-band top and 0.61 eV below the conduction-band bottom. (+1/0) lies 1.46 eV above the valence-band top and 0.60 eV below the conduction-band bottom. No negative state was found to be stable in the gap.", "Counting from the valence-band top, the study from r²SCAN+rVV10's energies, in the same gap, has (+2/+1) at 1.32 eV; (+1/0) at 1.40 eV.", "At a charge of +2, its nearest Sb (at first 2.38 Å away) moves about 0.75 Å outwards. At a charge of +1, with one unpaired electron and 69% of the atoms' spin on one Sb, its nearest Sb (at first 2.38 Å away) moves about 0.05 Å inwards. At a charge of 0, its nearest Sb (at first 2.38 Å away) moves about 0.7 Å inwards.", "No run was made at a negative charge, since the search stops where PBEsol shows no level of the defect's own for more electrons, so such a state isn't ruled out.", "The charge +1 is stable by only 0.01 eV, which is within this method's error, so it may not be stable at all."]}, "run_times": {"this_property": ["Our DFT code, r²SCAN single point (20 atoms, 24 k-points): 19 s on 4 vCPUs (AMD EPYC).", "Our DFT code, r²SCAN single point (20 atoms, 100 k-points): 16 s on 16 vCPUs (AMD EPYC).", "Our DFT code, r²SCAN single point with band energies, 3 runs (20 atoms, 24 k-points): from 8 s (bands at 15 k-points) to 13 s (bands at 70 k-points) on 16 vCPUs (AMD EPYC), summing to 33 s.", "Our DFT code, HSE06 single point with band energies (20 atoms, 24 k-points, bands at 3 k-points): 2.0 min on 32 vCPUs (Intel Xeon).", "Our DFT code, r²SCAN single point with band energies (20 atoms, 50 k-points, bands at 4 k-points): 13 s on 16 vCPUs (Intel Xeon).", "Our DFT code, r²SCAN DFPT Γ-point phonons, permittivity and Born charges with their ground state (20 atoms, 36 k-points, further k-points of its own for the field's response): 4.0 min on 16 vCPUs (Intel Xeon).", "pydefect, finite-size charge corrections, 12 runs: 2 to 3 s each on 4 vCPUs, summing to 27 s.", "Its runs, timed or not, include those on the perfect crystal, and the semilocal search for the defect's structures."]}}